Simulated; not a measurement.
{"step": "H in the O vacancy → the vacancy + H on a nearby anion, in a cell of charge +1", "site": "a vacancy of O", "place": "3.0 Å into the amorphous Al₂SiO₅ from interface 1, the Ga face, (0001), of GaN under Al₂SiO₅", "stack": "Al₂SiO₅ on GaN(0001)", "series": ["the reactions of one O vacancy (at O201, a vacancy of O) in a stack of Al₂SiO₅ on GaN(0001), by the reagent", "the step H in the O vacancy → the vacancy + H on a nearby anion, in a cell of charge +1, at the O vacancy of amorphous Al₂SiO₅ in a stack of Al₂SiO₅ on GaN(0001), by its depth at interface 1, the Ga face, (0001), of GaN under Al₂SiO₅"], "model": "The clean cell has 275 atoms and is 11.5 × 11.5 Å in the plane. It repeats 13 Å of GaN and 11 Å of amorphous Al₂SiO₅, with no vacuum. The cell is a periodic stack of 13 Å of GaN(0001), at its own r²SCAN lattice in the plane, and 11 Å of amorphous Al₂SiO₅, of about 2.8 g/cm³. The channel's two faces have 14 Ga–O, 7 N–Al, 5 N–Si, 3 N–H and 1 Ga–H bonds. The film has just enough oxygen to close every shell. The learned potentials NEP89 and PET-MAD melted the film and cooled it over about 110 ps, with restraints that kept the faces' chosen bonds, the layers and a small dipole, and kept it from crystallising. It was chosen from several such quenches for a clean gap and a weak field in the channel, in r²SCAN. r²SCAN made and undid 12 defects in it, to let it settle, and relaxed its atoms and its period. A real interface has many local structures, and this is only one model.", "method": "Plane-wave PAW DFT in our DFT code, with waves that fade out about a cutoff of 510 eV and end at 561, the one k-point (¼, ¼, ¼) and 0.01 eV of Gaussian smearing. A model of springs sketched routes for this step, with its possible partners and the sides from which they meet. A learned potential followed those, and proposed 4 routes. The meta-GGA r²SCAN took a single point at each one's top, and relaxed the ends of each, with all atoms free in a fixed lattice. It ran a climbing-image nudged elastic band of five inner images on 1 of them. The screened hybrid HSE06 then relaxed that route's ends and band again. The values in the double range-separated hybrid HISS are single points on HSE06's structures. A charge's periodic images are removed by this study's own solution of Komsa and Pasquarello's model for layered dielectrics. A band edge is the bulk's in the same functional, lined up by the potential in its layer. Every functional's start, top and end were solved with a search for lower electronic states. This is one step at one site of one model, and another mechanism can be lower. The energies have no vibrations, tunnelling or temperature.", "known_errors": "Against 10 measured activation energies of H₂'s reaction with dangling bonds and of the H's loss, with zero-point terms, HSE06 was 0.35 eV off on average (16% of their size). That missed our marks, but beat predicting no change between like cases. The others' mean misses were: HISS 0.36 eV (17%), r²SCAN 0.39 eV (18%). At the Si and Ge of a channel, its barriers counted from H₂ in the gas were on average 0.33 eV too low (21%), and its energies to free an H atom 0.48 eV too high (18%). Some of the measured barriers count from H₂ dissolved in the oxide, which could move that first error by 0.1 eV (6%) either way. Those are all in Si, SiGe, SiC or SiO₂, and no other material's, passivant's or step's energy was checked. In 162 cases drawn at random, a wider search from another seed found a top over 0.1 eV lower in r²SCAN for 11, by up to 1.05 eV (65% of its barrier). In 124 cases, VASP's r²SCAN barrier on the same structures differed by 0.01 eV on average (0.9%).", "notes": ["In r²SCAN another route's end, with the products placed otherwise, lies 1.62 eV under this one's, so the barrier from there is that much higher."], "conventions": "The reaction energy is the end's less the start's. Each is this route's own local minimum, with the reactants or the products side by side, and their lowest form can lie well under it. Atoms keep their numbers in the clean stack, but for added ones and the site's own H, which follow those, and z runs across the layers. Each near atom is given in one periodic image, so a bond may cross the cell's edge. An IAO charge is an atom's charge in our DFT code's intrinsic atomic orbitals. This thin cell's gap is wider than the bulk's, so it can hold a carrier on atoms that it would leave in a thick layer.", "bonds_in_HSE06": {"broken": ["Si255–H276"], "formed": ["O161–H276", "Si255–Al265"]}, "barrier_eV": {"HSE06": 1.98, "HISS": 2.23, "r²SCAN": 1.99}, "reverse_barrier_eV": {"HSE06": 0.91, "HISS": 1.0, "r²SCAN": 0.82}, "reaction_energy_eV": {"HSE06": 1.06, "HISS": 1.23, "r²SCAN": 1.17}, "agreement_of_the_functionals": {"spread_of_the_barrier": "0.25 eV, or 13% of HSE06's barrier", "all_give_the_reaction_energy_one_sign": true}, "paths": {"HSE06": {"distance_along_it_angstrom": [0.0, 0.45, 0.86, 1.33, 1.81, 2.41, 3.01], "uncorrected_energy_eV": [0.0, 0.05, 0.29, 1.05, 1.98, 1.3, 1.07], "lengths_angstrom": {"O161–H276": [2.55, 2.44, 2.17, 1.76, 1.24, 0.98, 0.97], "Si255–Al265": [3.34, 3.35, 3.34, 3.19, 3.06, 2.86, 2.68], "Si255–H276": [1.53, 1.52, 1.5, 1.57, 1.85, 2.24, 2.48], "Al265–H276": [2.06, 2.02, 1.97, 1.89, 1.87, 2.15, 2.33]}}, "r²SCAN": {"distance_along_it_angstrom": [0.0, 0.54, 1.19, 1.88, 2.36, 2.81, 3.17], "uncorrected_energy_eV": [0.0, 0.07, 0.66, 1.98, 1.5, 1.2, 1.17], "lengths_angstrom": {"O161–H276": [2.55, 2.42, 1.95, 1.24, 0.99, 0.98, 0.97], "Si255–Al265": [3.3, 3.31, 3.26, 3.04, 2.89, 2.74, 2.68], "Si255–H276": [1.53, 1.52, 1.52, 1.86, 2.17, 2.42, 2.49], "Al265–H276": [2.02, 1.97, 1.91, 1.87, 2.1, 2.32, 2.34]}}}, "hydrogen's_vibrations_in_r²SCAN": {"moving_atoms_with_all_others_held": ["H276"], "harmonic_modes_per_cm": {"start": [815, 885, 1892], "top": ["1214i", 966, 1563], "end": [709, 1099, 3450]}, "zero_point_energy_to_add_eV": {"barrier": {"H": -0.066, "D": -0.047}, "reverse_barrier": {"H": -0.169, "D": -0.12}, "reaction_energy": {"H": 0.103, "D": 0.073}}}, "rates": {"about": "Estimates as (kT/h) exp(−barrier/kT), with any zero-point term above, and with no entropy or tunnelling. They are for atoms that already lie as at that end, so the supply of a reactant isn't in them. A barrier under 0.15 eV has none, nor has a path with no top between its ends, or an end that is held or that lies over a dip. The isotope ratio is from the harmonic partition functions of the modes above. An error of 0.1 eV is a factor of 18 at 125 °C, and of 6 at 400 °C.", "forward at 125 °C": {"log10_per_second": {"HSE06": -11.3, "HISS": -14.5, "r²SCAN": -11.4}, "spread_in_decades": 3.2, "rate_over_that_with_D_for_every_moving_H": 1.9}, "forward at 400 °C": {"log10_per_second": {"HSE06": -1.2, "HISS": -3.1, "r²SCAN": -1.3}, "spread_in_decades": 1.9, "rate_over_that_with_D_for_every_moving_H": 1.6}, "reverse at 125 °C": {"log10_per_second": {"HSE06": 3.5, "HISS": 2.4, "r²SCAN": 4.7}, "spread_in_decades": 2.3, "rate_over_that_with_D_for_every_moving_H": 4.5}, "reverse at 400 °C": {"log10_per_second": {"HSE06": 7.6, "HISS": 6.9, "r²SCAN": 8.3}, "spread_in_decades": 1.4, "rate_over_that_with_D_for_every_moving_H": 2.6}}, "electrons_in_HSE06": {"gap of GaN, eV": 3.21, "start": {"iao_charges": {"H276": -0.2, "Si255": 1.61, "Al265": 1.39, "O161": -0.85}, "localised orbitals over the valence edge of GaN": [{"eV": 4.38, "spin": "both", "filling": 0.0, "largest_shares": {"Al265": 0.14, "H276": 0.12, "Si255": 0.05, "O244": 0.03}}]}, "top": {"iao_charges": {"H276": 0.2, "Si255": 1.3, "Al265": 1.29, "O161": -0.79}, "localised orbitals over the valence edge of GaN": [{"eV": 4.41, "spin": "both", "filling": 0.0, "largest_shares": {"Al265": 0.31, "H276": 0.1, "Si255": 0.07}}]}, "end": {"iao_charges": {"H276": 0.39, "Si255": 1.26, "Al265": 1.07, "O161": -0.69}, "localised orbitals over the valence edge of GaN": [{"eV": -0.68, "spin": "both", "filling": 1.0, "largest_shares": {"Si255": 0.15, "Al265": 0.1, "O185": 0.04, "H165": 0.04}}]}}, "ends_in_HSE06": {"start": [{"atom": "H276", "bonds_angstrom": {"Si255": 1.527}}, {"atom": "Si255", "bonds_angstrom": {"H276": 1.527, "O156": 1.615, "O185": 1.625, "O267": 1.65}, "bond_angles_degrees": [95.2, 102.1, 105.0, 113.5, 113.7, 126.3]}, {"atom": "Al265", "bonds_angstrom": {"O244": 1.664, "O161": 1.73, "O247": 1.744}, "bond_angles_degrees": [89.2, 107.0, 141.4]}, {"atom": "O161", "bonds_angstrom": {"Al265": 1.73, "Al212": 1.883, "Ga146": 1.894}, "bond_angles_degrees": [93.3, 121.7, 132.4]}], "end": [{"atom": "H276", "bonds_angstrom": {"O161": 0.971}}, {"atom": "Si255", "bonds_angstrom": {"O185": 1.673, "O156": 1.688, "O267": 1.709, "Al265": 2.682}, "bond_angles_degrees": [90.1, 95.7, 105.2, 109.1, 116.0, 140.7]}, {"atom": "Al265", "bonds_angstrom": {"O244": 1.693, "O247": 1.822, "O161": 1.933, "Si255": 2.682}, "bond_angles_degrees": [79.2, 83.0, 97.0, 119.5, 129.3, 133.1]}, {"atom": "O161", "bonds_angstrom": {"H276": 0.971, "Al265": 1.933, "Ga146": 2.028, "Al212": 2.04}, "bond_angles_degrees": [86.7, 98.4, 101.2, 104.8, 118.5, 142.5]}]}, "near_atoms_in_HSE06_angstrom": {"start": {"H276": [-0.3, -0.12, 1.29], "O161": [0.98, 0.68, -0.77], "Si255": [-1.58, -0.87, 0.92], "Al265": [0.66, 1.59, 0.67], "O156": [-1.59, -1.44, -0.59], "Al212": [2.44, -0.23, 0.0], "O157": [-2.14, 1.44, -0.55], "O160": [1.83, -1.81, -0.77], "O247": [2.35, 1.49, 1.08], "Ga146": [0.95, 1.13, -2.6], "Ga141": [-1.26, -1.13, -2.47], "O185": [-2.78, -0.04, 1.64], "O267": [-1.71, -2.35, 1.65], "N128": [-0.82, 0.63, -3.12], "O244": [0.12, 3.08, 1.17], "O249": [2.87, -1.05, 1.48], "Ga145": [1.85, -1.85, -2.63], "N131": [2.32, -0.08, -3.21], "N127": [0.06, -2.37, -3.16], "O164": [4.03, 0.04, -0.76], "O225": [0.78, -1.7, 3.73], "H165": [3.19, 3.0, -0.98], "O245": [0.94, 1.15, 4.24], "Si272": [0.68, 4.51, 0.63], "Al170": [3.1, 3.08, 1.38]}, "top, those over 0.1 Å from the start": {"H276": [0.0, 0.0, 0.0], "O161": [0.85, 0.62, -0.65], "Si255": [-1.43, -0.78, 0.87], "Al265": [0.62, 1.49, 0.95], "O267": [-1.58, -2.28, 1.62], "O244": [0.18, 3.05, 1.33]}, "end, those over 0.1 Å from the start": {"H276": [0.2, -0.09, -0.84], "O161": [0.85, 0.63, -0.75], "Si255": [-1.34, -0.71, 1.01], "Al265": [0.44, 1.3, 1.01], "O156": [-1.46, -1.33, -0.56], "O247": [2.26, 1.35, 1.04], "Ga146": [0.94, 1.19, -2.7], "O267": [-1.57, -2.27, 1.65], "O244": [0.19, 2.96, 1.24], "O249": [3.0, -1.16, 1.47], "Si272": [0.67, 4.38, 0.65], "Al170": [3.05, 2.96, 1.33]}}, "run_times": ["r²SCAN relaxation in our DFT code (275 atoms): 123 s on 16 vCPUs (AMD EPYC).", "r²SCAN single point with a search for lower states in our DFT code, 4 runs (275 atoms): 134 to 526 s each on 16 vCPUs (AMD EPYC, Intel Xeon Platinum 8259CL, Intel Xeon Platinum 8488C).", "sketches of the reaction's routes from a model of springs, 2 runs: 5 s each on 2 vCPUs (AMD EPYC).", "searches for saddles and their ends with a learned potential, and not DFT, 2 runs (275 atoms): 72 to 78 s each on one shared H100.", "r²SCAN single point in our DFT code, 16 runs (275 atoms): 46 to 168 s each on 16 vCPUs (AMD EPYC, Intel Xeon).", "r²SCAN relaxation of a reaction's end in our DFT code, 26 runs (275 atoms): 89 to 526 s each on 16 vCPUs (AMD EPYC, Intel Xeon, Intel Xeon 6975P-C).", "r²SCAN elastic band in our DFT code, 2 runs (275 atoms): 727 to 888 s each on 16 vCPUs (AMD EPYC, Intel Xeon).", "HSE06 relaxation in our DFT code (275 atoms): 426 s on 16 vCPUs (AMD EPYC).", "HSE06 single point with a search for lower states in our DFT code (275 atoms): 43 s on one H200.", "HSE06 relaxation of a reaction's end in our DFT code, 2 runs (275 atoms): 420 to 639 s each on 16 vCPUs (AMD EPYC, Intel Xeon).", "HSE06 elastic band in our DFT code (275 atoms): 1,827 s on 32 vCPUs (AMD EPYC).", "HSE06 single point with a search for lower states in our DFT code, 3 runs (275 atoms): 687 to 1,002 s each on 32 vCPUs (AMD EPYC).", "HISS single point with a search for lower states in our DFT code, 3 runs (275 atoms): 947 to 2,067 s each on 32 vCPUs (AMD EPYC, Intel Xeon).", "HISS single point with a search for lower states in our DFT code (275 atoms): 75 s on one H100.", "r²SCAN displacements of hydrogen in our DFT code, 3 runs (275 atoms): 270 to 409 s each on 16 vCPUs (AMD EPYC 9755, Intel Xeon).", "search of the reaction's routes with the learned potential PET-MAD (275 atoms): 1,330 s on 16 vCPUs (AMD EPYC)."]}